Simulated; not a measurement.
{"formula": "CdZrBr6", "space_group": "P-31c", "property": "spin–orbit splittings at the band edges", "method": {"name": "r²SCAN with spin–orbit coupling", "program": "dft", "known_error": "In our tests on 11 semiconductors with no atom heavier than tellurium, r²SCAN's split-off energies were typically 5% under the measured ones (in Carrier and Wei, arXiv:cond-mat/0403409), while its gaps are usually too narrow, and its spin splittings have had only one test against measurement (Sakano et al., arXiv:1205.3005)."}, "notes": ["The bands, and so the gap, were made self-consistent with spin–orbit coupling, with no atom moved.", "The crystal has an inversion, which with time reversal keeps every level twofold, so no band's spins are split.", "The remaining notes are on the crystal's structure and ground state.", "The gap of a halide in r²SCAN+rVV10 is typically 25 to 35% too narrow, by our tests."], "structure": {"cell": {"a": 6.772, "c": 12.474}, "sites": [["Cd", "2a", 0, 0, 0.25], ["Zr", "2c", "1/3", "2/3", 0.25], ["Br", "12i", 0.0204, 0.3485, 0.1258]], "relaxed_in": "r²SCAN+rVV10", "starting_structure": "a calculated one, made by putting other elements into a structure from the Materials Project or the Crystallography Open Database and relaxing it with the learned potential PET-OMat"}, "values": {"r²SCAN_gap_without_the_coupling_eV": 2.91, "r²SCAN_gap_with_the_coupling_eV": 2.8, "valence_top_at": "Γ", "conduction_bottom_at": "Γ", "valence_spin_splitting_meV": 0, "valence_spin_splitting_coefficient_α_eV_Å": 0, "conduction_spin_splitting_meV": 0, "conduction_spin_splitting_coefficient_α_eV_Å": 0}, "ground_state": {"method": "r²SCAN+rVV10", "program": "dft", "energy_above_hull_meV_per_atom": 6, "magnetic_order": "none"}, "notes_on_the_results": {"notes": ["Without the coupling, neither edge is a threefold level that lies clear of the other bands, so no split-off energy is given."]}, "run_times": {"this_property": ["r²SCAN single point, 2 runs (16 atoms): 11 s (32 k-points) and 17 s (75 k-points) on 4 vCPUs (Intel Xeon).", "r²SCAN single point with band energies, 2 runs (16 atoms, 32 k-points): 8 s (bands at 25 k-points) and 16 s (bands at 40 k-points) on 16 vCPUs (Intel Xeon).", "r²SCAN+SOC single point with band energies (16 atoms, 32 k-points, with a search for the band edges over many further k-points): 7 s on 16 vCPUs (AMD EPYC).", "Together these used 10 vCPU-minutes."]}}